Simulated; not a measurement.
{"formula": "NbS2Cl2", "space_group": "C2/m", "property": "the gap in a hybrid made for molecules, with unscreened exchange at long range", "method": {"name": "a long-range corrected hybrid, starting from the crystal as relaxed in r²SCAN+rVV10", "program": "dft", "settings": {"hybrid": "LC-wPBE"}, "run_in": "LC-ωPBE", "as_run": ["The DFT code calculated the crystal as relaxed in r²SCAN+rVV10, with no atom moved, in LC-ωPBE, which has no exact exchange at short range and 100% at long range, on PBE."], "in_general": "CAM-B3LYP (Yanai et al., 2004) and LC-ωPBE (Vydrov and Scuseria, 2006) lack a crystal's screening. Spin–orbit coupling and zero-point motion are left out. Allowing for those, in our tests CAM-B3LYP's gaps were 1 to 3 eV too wide in semiconductors and main-group oxides, and LC-ωPBE's 4 to 5, reaching 5 and 7 with partly filled d shells. CAM-B3LYP was within about 1 eV in alkali halides and alkaline-earth fluorides. The DFT code gives the levels and the moments. Our own scripts find the band edges, taking levels between the k-mesh's points from a like hybrid of shorter range."}, "notes": ["The DFT code calculated the crystal as relaxed in r²SCAN+rVV10, with no atom moved, in LC-ωPBE, which has no exact exchange at short range and 100% at long range, on PBE."], "structure": {"cell": {"a": 6.258, "b": 11.107, "c": 6.666, "beta": 110.84}, "sites": [["Nb", "4g", 0, 0.129, 0], ["S", "4i", 0.1513, 0, 0.326], ["S", "4i", 0.3448, 0, 0.1413], ["Cl", "8j", 0.2235, 0.2075, 0.769]], "relaxed_in": "r²SCAN+rVV10", "starting_structure": "a measured one from the Crystallography Open Database"}, "values": {"band_gap_by_LC-ωPBE_in_eV": 7.47}, "notes_on_the_results": {"notes": ["Band gap (LC-ωPBE): 7.47 eV, direct, at the zone-boundary point k = (0, 1, 0.5). r²SCAN+rVV10's own gap is 1.64 eV, and direct. Here k is in the reciprocal axes of the conventional cell."]}, "run_times": {"this_calculation": ["LC-ωPBE single point (10 atoms, 45 k-points): 35 s on 16 vCPUs (AMD EPYC).", "The DFT code, double-range-separated hybrid single point with band energies (10 atoms, 45 k-points, bands at 5 k-points): 82 s on 16 vCPUs (Intel Xeon).", "Together these used 31 vCPU-minutes."]}}